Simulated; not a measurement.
{"formula": "Sc2Se3", "space_group": "R-3", "property": "Seebeck coefficient against doping and temperature", "of": {"carriers": "electrons"}, "method": {"name": "Boltzmann equation at a constant relaxation time, on HSE06's bands with spin–orbit coupling, as our own script fitted them to its levels and r²SCAN's", "program": "The DFT code and BoltzTraP2 26.3.1", "known_error": "In our only tests with gaps over 1 eV in r²SCAN, on three oxides and TiCoSb, whose gaps reach 2.2 eV, it fell short of all 14 measured coefficients, typically by a third."}, "notes": ["BoltzTraP2 interpolated the bands from 367 k-points that symmetry leaves distinct, and misses further points near the edges by about 1 meV.", "Each mass is that of one parabolic band with as many electrons and the same conductivity or Seebeck coefficient.", "The values without an axis are for grains of all orientations side by side.", "While one sign of carrier conducts, the coefficient depends on how the relaxation time changes with energy, and not on its length. The second set of values has scattering in proportion to the density of states, which in doped crystals missed measurements by more, nearly always falling short, and sometimes had the wrong sign.", "The highest power factor is sought among the dopings of 10¹⁷ to 10²¹ per cm³ that give the coefficient the carriers' own sign, and leave the Fermi level within 0.5 eV of the gap.", "Doping only moves the Fermi level in the static crystal's bands, which is crude at 10²¹ per cm³. Phonon drag and polarons are left out, and whether the crystal can be so doped or so heated isn't calculated.", "The remaining notes are on the crystal's structure and ground state.", "The gap in r²SCAN is typically 20 to 30% too narrow, by our tests."], "caution": "Some of these results are doubtful; see the notes after them.", "values": {"net_doping_per_cm3": [1e+18, 1e+19, 1e+20, 1e+21], "seebeck_coefficient_microvolt_per_K": {"300 K": [-676, -478, -279, -82], "600 K": [-723, -524, -325, -124], "900 K": [-748, -550, -351, -150]}, "seebeck_coefficient_with_scattering_by_density_of_states_microvolt_per_K": {"300 K": [-675, -477, -279, -84], "600 K": [-723, -525, -326, -124], "900 K": [-747, -550, -351, -150]}, "seebeck_coefficient_by_axis_microvolt_per_K": {"a": {"300 K": [-677, -479, -280, -83], "600 K": [-723, -524, -325, -123], "900 K": [-746, -548, -349, -147]}, "c": {"300 K": [-671, -473, -274, -78], "600 K": [-722, -524, -325, -128], "900 K": [-759, -561, -363, -169]}}, "conductivity_over_relaxation_time_1e18_per_ohm_m_s": {"300 K": [0.026, 0.26, 2.6, 23], "600 K": [0.023, 0.23, 2.2, 20], "900 K": [0.02, 0.2, 1.9, 18]}, "conductivity_over_relaxation_time_by_axis_1e18_per_ohm_m_s": {"a": {"300 K": [0.035, 0.35, 3.5, 31], "600 K": [0.03, 0.3, 3.0, 27], "900 K": [0.026, 0.26, 2.6, 23]}, "c": {"300 K": [0.0095, 0.095, 0.94, 8.0], "600 K": [0.0079, 0.079, 0.78, 6.9], "900 K": [0.0071, 0.07, 0.7, 6.4]}}, "undoped_seebeck_coefficient_microvolt_per_K": {"900 K": 386}, "undoped_seebeck_coefficient_with_scattering_by_density_of_states_microvolt_per_K": {"900 K": 872}, "undoped_seebeck_coefficient_by_axis_microvolt_per_K": {"a": {"900 K": 344}, "c": {"900 K": 593}}, "undoped_conductivity_over_relaxation_time_1e18_per_ohm_m_s": {"900 K": 0.00037}, "undoped_conductivity_over_relaxation_time_by_axis_1e18_per_ohm_m_s": {"a": {"900 K": 0.00046}, "c": {"900 K": 0.00019}}, "undoped_carriers_of_each_sign_per_cm3": {"900 K": 5500000000000000.0}, "fermi_level_above_the_conduction_band_bottom_eV": {"300 K": [-0.15, -0.09, -0.03, 0.06], "600 K": [-0.34, -0.23, -0.1, 0.05], "900 K": [-0.55, -0.37, -0.19, 0.02]}, "conductivity_mass_in_electron_masses": {"300 K": [1.1, 1.1, 1.1, 1.2], "600 K": [1.2, 1.2, 1.3, 1.4], "900 K": [1.4, 1.4, 1.4, 1.6]}, "seebeck_mass_in_electron_masses": {"300 K": [4.1, 4.1, 4.0, 2.9], "600 K": [3.0, 2.9, 2.9, 2.3], "900 K": [2.4, 2.4, 2.4, 2.0]}, "highest_power_factor_over_relaxation_time_1e10_W_per_m_K2_s": {"300 K": 26, "600 K": 37, "900 K": 42}, "doping_at_that_power_factor_per_cm3": {"300 K": 3e+20, "600 K": 5e+20, "900 K": 6e+20}, "seebeck_coefficient_at_that_power_factor_microvolt_per_K": {"300 K": -179, "600 K": -188, "900 K": -190}, "gap_of_these_bands_eV": 1.68}, "structure": {"cell": {"a": 6.688, "c": 19.092}, "sites": [["Sc", "3a", 0, 0, 0], ["Sc", "3b", 0, 0, 0.5], ["Sc", "6c", 0, 0, 0.1778], ["Se", "18f", 0.0086, 0.3516, 0.7531]], "relaxed_in": "r²SCAN", "starting_structure": "a calculated one from the Open Quantum Materials Database"}, "ground_state": {"method": "r²SCAN", "program": "dft", "energy_above_hull_meV_per_atom": 18, "magnetic_order": "none"}, "notes_on_the_results": {"notes": ["The bands are r²SCAN's, corrected by a fit to HSE06's own levels at 34 k-points. Near the edges the fit misses a point that is left out of it by about 2 meV, on average.", "The bands have a gap of 1.68 eV, against a gap of 1.17 eV in r²SCAN with spin–orbit coupling.", "Within 0.3 eV of their bottom, the conduction bands have minima at the zone-boundary point k = (0, 0.5, 1) (one valley) and at Γ (one valley, 0.24 eV higher). Here k is in the reciprocal axes of the conventional cell. Valleys with a barrier of under 15 meV between them count as one.", "The undoped values hang on the gap, and the coefficient above all on the assumption that electrons and holes have the same relaxation time. At 900 K they hold only for a perfect crystal, since a real one's defects can outnumber so few carriers. At 900 K the coefficient can be tens of μV/K off, since the sums count no state over 18 kT from the Fermi level. At 300 and 600 K the gap is too wide for the sums to give them.", "The remaining notes are on the crystal's structure and ground state.", "The crystal lies 18 meV per atom above another structure of this formula, one from the Materials Project in space group Fddd."]}, "run_times": {"this_property": ["r²SCAN+SOC single point with band energies, 8 runs (10 atoms, 50 k-points): from 8 s (bands at 4 k-points) to 33 s (bands at 93 k-points) on 16 vCPUs (AMD EPYC), summing to 2.7 min.", "Gaussian-process model of a hybrid's correction to the bands, 3 runs: 1 to 2 s each on 4 vCPUs (Intel Xeon), summing to 4 s.", "HSE06+SOC single point with band energies, 2 runs (10 atoms, 16 k-points, light settings): 2.0 min (bands at 12 k-points) and 2.7 min (bands at 18 k-points) on 16 vCPUs (AMD EPYC).", "BoltzTraP2, band interpolation and Boltzmann transport (10 atoms, 8 bands, 367 irreducible k-points): 5 s on 4 vCPUs (Intel Xeon).", "BoltzTraP2, band interpolation and search for valleys (10 atoms, 8 bands, 367 irreducible k-points): 3 s on 4 vCPUs (Intel Xeon).", "Together these used 2.0 vCPU-hours."]}}